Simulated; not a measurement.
{"formula": "CaCrP4O12", "space_group": "C2/c", "property": "electric field gradients and quadrupole couplings", "method": {"name": "r²SCAN+U (U = 1 eV on Cr)", "program": "dft", "known_error": "In our tests on 74 crystals, none a known magnet or with a U, 83 quadrupole couplings lay typically 10% from the measured ones, but small ones can be far off, and in four salts with nearly degenerate d orbitals Fe's Mössbauer splittings were mostly 1.6 to 3 times too large."}, "notes": ["The gradients are for atoms at rest. Vzz is the tensor's principal value of largest size. A coupling is the size of eQVzz/h, for the isotope's tabulated quadrupole moment Q (Stone, IAEA, INDC(NDS)-0833, 2021). A site's number counts its element's sites in the structure's order.", "The gradients are those of the magnetic state, whose order, uneven filling of the orbitals or slight distortion can give a site a gradient or an asymmetry that the structure's symmetry forbids. Where it makes a site's atoms differ, the largest is given. An NQR line leaves out the hyperfine field of that order, which would split it.", "The remaining notes are on the crystal's structure and ground state.", "In our tests on oxides, the gap in r²SCAN with a U missed measured ones by 0.5 eV on average, and was about as often too wide as too narrow.", "r²SCAN+U can choose the wrong magnetic order, or give one to a crystal that really has none."], "caution": "The crystal's structure or ground state is in some doubt; see the notes after the results.", "structure": {"cell": {"a": 12.284, "b": 8.785, "c": 10.228, "beta": 120.21}, "sites": [["Ca", "4e", 0, 0.5432, 0.25], ["Cr", "4c", 0.25, 0.25, 0], ["P", "8f", 0.0037, 0.2233, 0.4735], ["P", "8f", 0.1897, 0.0074, 0.7057], ["O", "8f", 0.0391, 0.3594, 0.4198], ["O", "8f", 0.0592, 0.2462, 0.9333], ["O", "8f", 0.082, 0.116, 0.1684], ["O", "8f", 0.1266, 0.1218, 0.5654], ["O", "8f", 0.2053, 0.4315, 0.8027], ["O", "8f", 0.2171, 0.0849, 0.8473]], "relaxed_in": "r²SCAN+U (U = 1 eV on Cr)", "starting_structure": "a calculated one from the Materials Project"}, "values": {"sites": {"Ca": {"Vzz_1e21_V_per_m2": 1.26, "asymmetry": 0.29, "isotope": "43Ca", "quadrupole_coupling_size_MHz": 1.24, "highest_NQR_line_MHz": 0.263}, "Cr": {"Vzz_1e21_V_per_m2": -6.28, "asymmetry": 0.07, "isotope": "53Cr", "quadrupole_coupling_size_MHz": 22.8, "highest_NQR_line_MHz": 11.4}, "P1": {"Vzz_1e21_V_per_m2": -7.17, "asymmetry": 0.55}, "P2": {"Vzz_1e21_V_per_m2": -7.1, "asymmetry": 0.74}, "O1": {"Vzz_1e21_V_per_m2": 8.21, "asymmetry": 0.1, "Vzz_axis": "towards a neighbouring P", "isotope": "17O", "quadrupole_coupling_size_MHz": 5.08, "highest_NQR_line_MHz": 1.52}, "O2": {"Vzz_1e21_V_per_m2": 9.08, "asymmetry": 0.39, "Vzz_axis": "towards a neighbouring P", "isotope": "17O", "quadrupole_coupling_size_MHz": 5.62, "highest_NQR_line_MHz": 1.64}, "O3": {"Vzz_1e21_V_per_m2": 13.9, "asymmetry": 0.33, "Vzz_axis": "at 22° to its shortest bond (to P)", "isotope": "17O", "quadrupole_coupling_size_MHz": 8.58, "highest_NQR_line_MHz": 2.52}, "O4": {"Vzz_1e21_V_per_m2": 14.2, "asymmetry": 0.24, "Vzz_axis": "at 19° to its shortest bond (to P)", "isotope": "17O", "quadrupole_coupling_size_MHz": 8.8, "highest_NQR_line_MHz": 2.61}, "O5": {"Vzz_1e21_V_per_m2": 8.77, "asymmetry": 0.17, "Vzz_axis": "towards a neighbouring P", "isotope": "17O", "quadrupole_coupling_size_MHz": 5.43, "highest_NQR_line_MHz": 1.62}, "O6": {"Vzz_1e21_V_per_m2": 9.97, "asymmetry": 0.11, "Vzz_axis": "towards a neighbouring P", "isotope": "17O", "quadrupole_coupling_size_MHz": 6.17, "highest_NQR_line_MHz": 1.85}}}, "ground_state": {"method": "r²SCAN+U", "program": "dft", "energy_above_hull_meV_per_atom": 35, "magnetic_order": "ferromagnetic", "kind_of_order_is_decided_in_this_method": false}, "notes_on_the_results": {"notes": ["By Löwdin's projections, O3's p orbital along the axis of Vzz holds 1.47 electrons, and the two across it 1.81 each on average; O4's p orbital along the axis of Vzz holds 1.48 electrons, and the two across it 1.82 each on average; O6's p orbital along the axis of Vzz holds 1.56 electrons, and the two across it 1.78 each on average. These counts move charge from anions to cations, so they compare only between sites with like neighbours, and to about 0.03 electron. In our tests such counts followed large changes of a gradient, but not always those of about 10%.", "The remaining notes are on the crystal's structure and ground state.", "The magnetic order is undecided, since the lowest states are too close to rank with confidence.", "The electrons with a U may settle in several states, and this is the lowest that a search found in this cell."]}, "run_times": {"this_property": ["r²SCAN+U single point with electric field gradients (36 atoms, 96 k-points, spin-polarised): 69 s on 16 vCPUs (AMD EPYC).", "r²SCAN+U single point (36 atoms, 96 k-points, spin-polarised): 85 s on 16 vCPUs (AMD EPYC).", "Together these used 41 vCPU-minutes."]}}